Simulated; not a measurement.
{"formula": "Hf4Mn3Cu", "space_group": "Pmmm", "property": "relaxed structure and formation energy", "method": {"name": "r²SCAN", "program": "our DFT code", "known_error": "On magnetic metals in our tests, it missed measured formation enthalpies by 0.08 eV per atom and volumes by 2% on average. Its competing phases and elements may have used any of our builds. Put on one zero, their energies agreed within 0.13 meV per atom in nine of ten, but about one magnetic run in fifty ended in another state."}, "notes": ["A learned potential took the relaxation's first steps, and DFT finished it. No distortion of lower symmetry was looked for, except any that an order of spins or orbitals brings, so the crystal may be unstable against one.", "The values with spin–orbit coupling rest on a further run, with no atom moved and the spins started along c. All the others leave it out. In our tests on six compounds, our DFT code and VASP differed by 0.01 eV per atom on average in the coupling's effect on the formation energy.", "The hull is built from a list of measured and predicted phases of these elements, in the same method. Most of those were relaxed by a learned potential and then loosely by DFT, which in a few left the potential's cell as it was.", "In our tests the cohesive energies of 22 transition metals missed by 0.4 eV per atom on average, and a compound carries its elements' errors in proportion.", "The states at the Fermi level are averaged over about 0.1 eV.", "A label such as Hf1 counts that element's sites, in the structure's order.", "The formation energy is relative to hcp Hf, antiferromagnetic δ-Mn (lower in r²SCAN than its usual form) and fcc Cu.", "Our list of phases has no other structure of this formula, so none was compared.", "r²SCAN can give a metal moments that are too large, or that the real one lacks, and can choose the wrong order.", "r²SCAN's large moments on Mn made several metals' volumes over 5% too large in our tests."], "structure": {"cell": {"a": 3.278, "b": 4.585, "c": 9.187}, "sites": [["Hf", "1a", 0, 0, 0], ["Hf", "1c", 0, 0, 0.5], ["Hf", "2r", 0, 0.5, 0.2531], ["Mn", "1f", 0.5, 0.5, 0], ["Mn", "2s", 0.5, 0, 0.2418], ["Cu", "1h", 0.5, 0.5, 0.5]], "relaxed_in": "r²SCAN", "before_relaxation": {"source": "a calculated one from the Alexandria database", "space_group": "Pmmm", "cell": {"a": 3.186, "b": 4.544, "c": 8.898}, "sites": [["Hf", "1a", 0, 0, 0], ["Hf", "1c", 0, 0, 0.5], ["Hf", "2r", 0, 0.5, 0.2418], ["Mn", "1f", 0.5, 0.5, 0], ["Mn", "2s", 0.5, 0, 0.2509], ["Cu", "1h", 0.5, 0.5, 0.5]]}}, "values": {"formation_energy_eV_per_atom": -0.031, "energy_above_hull_meV_per_atom": 134, "cohesive_energy_eV_per_atom": 4.91, "band_gap_eV": 0.0, "states_at_fermi_level_per_eV_per_atom": 1.05, "unenhanced_sommerfeld_coefficient_mJ_per_K2_per_mol_of_atoms": 2.48, "density_g_per_cm3": 11.33, "volume_Å3_per_atom": 17.26, "magnetic_order": "ferromagnetic", "kind_of_order_is_decided_in_this_method": true, "net_moment_μB_per_formula_unit": 5.69, "formation_energy_with_spin_orbit_eV_per_atom": -0.042, "band_gap_with_spin_orbit_eV": 0.0, "states_at_fermi_level_with_spin_orbit_per_eV_per_atom": 1.09, "dimensions_of_bonding": 3, "is_polar": false, "nearest_neighbours_Å": {"Hf–Mn": 2.76, "Hf–Cu": 2.8}, "neighbours": {"Hf1": "8 Mn (4 at 2.76 and 4 at 2.82 Å) and 6 Hf (4 at 3.27 and 2 at 3.28 Å)", "Hf2": "4 Cu at 2.82 Å, 4 Mn at 2.88 Å and 6 Hf (4 at 3.23 and 2 at 3.28 Å)", "Hf3": "2 Cu at 2.80 Å, 6 Mn (4 at 2.82 and 2 at 2.84 Å) and 6 Hf (2 at 3.23, 2 at 3.27 and 2 at 3.28 Å)", "Mn1": "8 Hf (4 at 2.82 and 4 at 2.84 Å) and 6 Mn (4 at 3.19 and 2 at 3.28 Å)", "Mn2": "8 Hf (2 at 2.76, 4 at 2.82 and 2 at 2.88 Å), 4 Mn (2 at 3.19 and 2 at 3.28 Å) and 2 Cu at 3.30 Å", "Cu": "8 Hf (4 at 2.80 and 4 at 2.82 Å), 2 Cu at 3.28 Å and 4 Mn at 3.30 Å"}, "lowest_mixture_of_other_formulas": [{"formula": "HfMn2", "space_group": "P6_3/mmc", "share_of_atoms": 0.562, "formation_energy_eV_per_atom": -0.192, "structure_is_from": "the Materials Project"}, {"formula": "Hf2Cu", "space_group": "I4/mmm", "share_of_atoms": 0.375, "formation_energy_eV_per_atom": -0.153, "structure_is_from": "the Materials Project"}, {"formula": "Hf", "share_of_atoms": 0.062}], "energy_above_that_mixture_meV_per_atom": 134, "lower_form_from_the_search_of_magnetic_orders": {"space_group": "P2/m", "cell": {"a": 4.748, "b": 3.172, "c": 9.379, "beta": 93.96}, "sites": [["Hf", "1a", 0, 0, 0], ["Hf", "1c", 0, 0, 0.5], ["Hf", "2m", 0.4668, 0, 0.2559], ["Mn", "1e", 0.5, 0.5, 0], ["Mn", "2n", 0.0534, 0.5, 0.7564], ["Cu", "1h", 0.5, 0.5, 0.5]]}}, "notes_on_the_results": {"notes": ["The search of magnetic orders also led to another form, with space group P2/m and 17.61 Å³ per atom, which is 4 meV per atom lower. That form is ferromagnetic, with moments of up to 3.40 μB within atomic spheres.", "Neighbours in that form: Hf1 has 8 Mn (4 at 2.81 and 4 at 2.85 Å) and 6 Hf (2 at 3.15, 2 at 3.17 and 2 at 3.61 Å). Hf2 has 4 Cu at 2.85 Å, 4 Mn at 2.88 Å and 6 Hf (2 at 3.17 and 4 at 3.29 Å). Hf3 has 2 Cu at 2.78 Å, 6 Mn (2 at 2.78, 2 at 2.89 and 2 at 2.93 Å) and 6 Hf at 3.15 to 3.61 Å. Mn1 has 8 Hf (4 at 2.85 and 4 at 2.89 Å) and 4 Mn (2 at 3.01 and 2 at 3.17 Å). Mn2 has 8 Hf at 2.78 to 2.93 Å, 3 Mn (1 at 3.01 and 2 at 3.17 Å) and 1 Cu at 3.31 Å. Cu has 8 Hf (4 at 2.78 and 4 at 2.85 Å), 2 Cu at 3.17 Å and 2 Mn at 3.31 Å.", "The other values and the later notes are of the crystal, and not of that form."]}, "run_times": {"relaxation_and_ground_state": ["The learned potential PET-OMat, first guess at the structure, which DFT may not use (8 atoms): 32 s on 4 vCPUs (AMD EPYC).", "Our DFT code, r²SCAN single point, 2 runs (8 atoms, spin-polarised): 1.8 min (240 k-points, light settings) and 5.2 min (72 k-points) on 4 vCPUs (Intel Xeon).", "Our DFT code, r²SCAN single point, 3 runs (16 atoms, spin-polarised, light settings): from 22 s (135 k-points) to 8.8 min (144 k-points) on 16 vCPUs, summing to 12 min.", "Our DFT code, r²SCAN relaxation, 7 runs (spin-polarised): from 26 s (8 atoms, 616 k-points, 5 steps) to 2.5 min (16 atoms, 144 k-points, 7 steps) on 16 vCPUs, summing to 9.7 min.", "Our DFT code, r²SCAN single point, 8 runs (spin-polarised): from 32 s (8 atoms, 240 k-points, light settings) to 37 s (8 atoms, 288 k-points, light settings) on 4 vCPUs (Intel Xeon), summing to 4.6 min.", "Our DFT code, r²SCAN single point, 13 runs (spin-polarised): from 11 s to 2.4 min (both of those: 16 atoms, 120 k-points, light settings) on 16 vCPUs, summing to 8.4 min.", "Our DFT code, r²SCAN single point with band energies (8 atoms, 616 k-points, bands at 269 k-points, spin-polarised): 43 s on 16 vCPUs (Intel Xeon).", "Our DFT code, r²SCAN single point with density of states (8 atoms, 180 k-points, 1,440-point k-mesh for the density of states, spin-polarised): 17 s on 16 vCPUs (AMD EPYC).", "Our DFT code, r²SCAN+SOC single point with density of states (8 atoms, 180 k-points, 1,440-point k-mesh for the density of states): 46 s on 16 vCPUs (AMD EPYC).", "Together these used 9.4 vCPU-hours."]}}